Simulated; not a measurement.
{"material": "amorphous Y₀.₆Al₀.₄O₁.₅ on Si", "family": "amorphous insulators on silicon, germanium and other cubic channels", "design": {"channel": "Si", "host": "Y", "guest": "Al", "share": 0.4, "nitrogen": 0}, "what": "one periodic stack of amorphous Y₀.₆Al₀.₄O₁.₅ and Si(001), with two interfaces", "formula": "Al19Y29O88Si88", "method": "A stack is periodic, with two abrupt interfaces on Si(001), and has no native oxide, interlayer, hydrogen or fixed charge. The insulator has just enough extra anions to take the electrons of the faces' cut bonds. The insulator was melted and quenched between the faces by the learned potential PET-MAD, with every mass set to 25 u, under restraints that keep the channel whole, its back bonds free of anions, the anions apart and the film unpolarised. Then r²SCAN relaxed it for up to about eight steps at one k-point, with the channel's inner planes held, and lined up the two sides by the potentials at their atoms. The insulator's edges are medians over 6 cells of the glass alone, which PET-MAD quenched and r²SCAN relaxed. They are from PBE0 with 1/ε∞ of exact exchange, in one snapshot of PET-MAD's zero-point and 300 K vibrations. The channel's edges are HSE06's at r²SCAN's lattice, with the valence edge raised as spin–orbit coupling raises r²SCAN's. The code is our DFT code, but for the channel's lattice and spin–orbit shift and the glass's ε∞, which are VASP's.", "check_against_measurements": {"summary": "This method failed its check, against internal photoemission from one group on 12 channels and photoemission from seven groups on silicon. Between channels, a change in the insulator's conduction edge over the channel's valence edge was 0.68 eV off (root mean square), where 0.5 was allowed and predicting no change gives 0.70. A change of insulator was 0.69 eV off for electrons, against 0.64, and 0.87 for holes, against 0.92. Without silica, both were about twice as far off as predicting no change. Against internal photoemission, the conduction edges of insulators other than silica lay 0.5 eV too low on silicon, on average, and 0.5 eV too high on germanium. Barriers for holes were 0.7 eV too high on average, and Al₂O₃'s and HfO₂'s on silicon 0.9 to 2.3 eV too high. Nine of the alloy channels weren't compared, SiGe among them. The channel's gap, which the barrier for electrons subtracts, is unchecked, as are the density, the permittivity and the bonds.", "properties": {}}, "caveats": ["The potential feels no long-range field, and it sets where the ions near the interface end up, and so the interface's dipole. Melting eight pairs again in r²SCAN moved their mean barriers by up to 0.7 eV, and the standard errors leave that out.", "A stack has a gap if r²SCAN gives it over 0.3 eV at its one k-point. The others are averaged in, and the mean is unsound if they are the majority.", "By our own rule, a cell is partly crystallised if its cations' strongest Bragg peak is over half a perfect crystal's. Glassy ones have 0.15 to 0.4 of it, and some lie between.", "The hybrid's gaps of these glasses can miss those of real films by about 2 eV either way. Silica's is 9.9 eV against a measured 8.9 (Afanas'ev and Stesmans, 2000)."], "against_photoemission": "This very pair wasn't compared. In the check's Y₂O₃ on Si, the insulator's conduction edge over the channel's valence edge is 0.13 eV below the median of 2 series of measurements (whose values span 0.4 eV), and the barrier for holes is 0.14 eV below the median of 2 series of measurements (whose values span 0.8 eV). This design may miss by another amount.", "this_stack": {"electron_barrier_ev": 2.035, "hole_barrier_ev": 3.054, "r2scan_gap_at_one_k_point_ev": 0.671}, "mean_of_all_stacks": {"electron_barrier_ev": 1.752, "hole_barrier_ev": 3.337, "percent_with_a_gap": 100.0}, "partly_crystallised": false, "strongest_bragg_peak_of_the_cations": 0.217, "mean_atom_of_the_channel_faces": {"bonds_to_insulator_anions": 2.062, "bonds_to_insulator_cations": 0.0, "bonds_along_the_face": 0.0, "share_with_under_four_bonds": 0.0}, "largest_force_left_ev_angstrom": 0.061, "quench_ps": 13.8, "structure_from_learned_potential": {"lattice_angstrom": [[10.88, 0.0, 0.0], [0.0, 10.88, 0.0], [0.0, 0.0, 31.215]], "sites_fractional": [["Si", 0.9732, 0.9885, 0.4351], ["Si", 0.2756, 0.272, 0.4381], ["Si", 0.9749, 0.474, 0.4408], ["Si", 0.2799, 0.7635, 0.4547], ["Si", 0.4786, 0.9687, 0.4308], ["Si", 0.7563, 0.274, 0.4431], ["Si", 0.4752, 0.4871, 0.435], ["Si", 0.7717, 0.7722, 0.4389], ["Si", 0.1211, 0.3718, 0.3956], ["Si", 0.3704, 0.1219, 0.3927], ["Si", 0.1268, 0.8745, 0.3949], ["Si", 0.3642, 0.6333, 0.3951], ["Si", 0.6226, 0.3781, 0.3947], ["Si", 0.8578, 0.1272, 0.3953], ["Si", 0.6217, 0.8594, 0.3911], ["Si", 0.8754, 0.6231, 0.3967], ["Si", 0.9957, 0.2461, 0.3509], ["Si", 0.2441, 0.9994, 0.3487], ["Si", 0.0021, 0.7491, 0.3509], ["Si", 0.2445, 0.5013, 0.3507], ["Si", 0.5015, 0.2476, 0.35], ["Si", 0.7431, 0.9975, 0.3494], ["Si", 0.495, 0.7407, 0.348], ["Si", 0.7494, 0.5018, 0.3504], ["Si", 0.125, 0.125, 0.305], ["Si", 0.375, 0.375, 0.305], ["Si", 0.125, 0.625, 0.305], ["Si", 0.375, 0.875, 0.305], ["Si", 0.625, 0.125, 0.305], ["Si", 0.875, 0.375, 0.305], ["Si", 0.625, 0.625, 0.305], ["Si", 0.875, 0.875, 0.305], ["Si", 0.0, 0.0, 0.2614], ["Si", 0.25, 0.25, 0.2614], ["Si", 0.0, 0.5, 0.2614], ["Si", 0.25, 0.75, 0.2614], ["Si", 0.5, 0.0, 0.2614], ["Si", 0.75, 0.25, 0.2614], ["Si", 0.5, 0.5, 0.2614], ["Si", 0.75, 0.75, 0.2614], ["Si", 0.125, 0.375, 0.2178], ["Si", 0.375, 0.125, 0.2178], ["Si", 0.125, 0.875, 0.2178], ["Si", 0.375, 0.625, 0.2178], ["Si", 0.625, 0.375, 0.2178], ["Si", 0.875, 0.125, 0.2178], ["Si", 0.625, 0.875, 0.2178], ["Si", 0.875, 0.625, 0.2178], ["Si", 0.0, 0.25, 0.1743], ["Si", 0.25, 0.0, 0.1743], ["Si", 0.0, 0.75, 0.1743], ["Si", 0.25, 0.5, 0.1743], ["Si", 0.5, 0.25, 0.1743], ["Si", 0.75, 0.0, 0.1743], ["Si", 0.5, 0.75, 0.1743], ["Si", 0.75, 0.5, 0.1743], ["Si", 0.125, 0.125, 0.1307], ["Si", 0.375, 0.375, 0.1307], ["Si", 0.125, 0.625, 0.1307], ["Si", 0.375, 0.875, 0.1307], ["Si", 0.625, 0.125, 0.1307], ["Si", 0.875, 0.375, 0.1307], ["Si", 0.625, 0.625, 0.1307], ["Si", 0.875, 0.875, 0.1307], ["Si", 0.0008, 0.9993, 0.089], ["Si", 0.2463, 0.2507, 0.0858], ["Si", 0.9998, 0.4984, 0.0858], ["Si", 0.2544, 0.7477, 0.0877], ["Si", 0.4986, 0.0014, 0.0851], ["Si", 0.7459, 0.2544, 0.0856], ["Si", 0.5054, 0.4978, 0.0887], ["Si", 0.7496, 0.7512, 0.0871], ["Si", 0.1132, 0.3675, 0.04], ["Si", 0.3766, 0.1315, 0.0412], ["Si", 0.1336, 0.8791, 0.0467], ["Si", 0.3807, 0.6184, 0.0459], ["Si", 0.6278, 0.3881, 0.0404], ["Si", 0.8692, 0.1182, 0.0462], ["Si", 0.6179, 0.867, 0.0419], ["Si", 0.8818, 0.6326, 0.0436], ["Si", 0.0024, 0.2106, 0.9974], ["Si", 0.2313, 0.0196, 0.0009], ["Si", 0.9996, 0.774, 0.0024], ["Si", 0.264, 0.4835, 0.0048], ["Si", 0.4764, 0.2844, 0.9993], ["Si", 0.769, 0.9706, 0.0032], ["Si", 0.5157, 0.718, 0.9982], ["Si", 0.7458, 0.5356, 0.9971], ["O", 0.9245, 0.5563, 0.8661], ["O", 0.6009, 0.506, 0.6366], ["O", 0.6662, 0.0684, 0.7802], ["O", 0.6367, 0.6354, 0.9798], ["Y", 0.1068, 0.9711, 0.7095], ["Al", 0.2468, 0.0429, 0.9046], ["Al", 0.6297, 0.4362, 0.8591], ["Y", 0.0639, 0.3183, 0.5192], ["O", 0.3502, 0.6117, 0.7973], ["O", 0.7156, 0.4947, 0.5397], ["O", 0.8123, 0.6345, 0.6589], ["Y", 0.2581, 0.7572, 0.6476], ["Y", 0.1908, 0.0143, 0.506], ["O", 0.3448, 0.8895, 0.5981], ["O", 0.2272, 0.18, 0.7182], ["O", 0.0359, 0.5115, 0.4871], ["Y", 0.7356, 0.0832, 0.6121], ["Al", 0.4136, 0.9635, 0.8307], ["O", 0.7067, 0.2738, 0.582], ["O", 0.8336, 0.4947, 0.9582], ["O", 0.0301, 0.8415, 0.8618], ["O", 0.8529, 0.3237, 0.655], ["O", 0.6106, 0.5578, 0.7356], ["O", 0.3063, 0.5821, 0.8842], ["O", 0.7373, 0.3212, 0.7346], ["Y", 0.7061, 0.0027, 0.8428], ["O", 0.2116, 0.5526, 0.9623], ["O", 0.6002, 0.1585, 0.874], ["O", 0.0279, 0.364, 0.9017], ["O", 0.4462, 0.7538, 0.9534], ["Al", 0.4513, 0.2166, 0.8709], ["O", 0.3753, 0.3807, 0.4513], ["O", 0.9556, 0.1206, 0.6097], ["O", 0.4062, 0.6109, 0.675], ["O", 0.7483, 0.0977, 0.684], ["O", 0.9322, 0.6968, 0.5633], ["O", 0.4674, 0.1102, 0.723], ["O", 0.0139, 0.0625, 0.4784], ["O", 0.8635, 0.549, 0.7697], ["Y", 0.1546, 0.4785, 0.6124], ["O", 0.782, 0.8286, 0.8843], ["O", 0.105, 0.3191, 0.6561], ["Al", 0.6459, 0.3483, 0.5374], ["O", 0.563, 0.9734, 0.6201], ["O", 0.2197, 0.4, 0.8395], ["O", 0.2302, 0.647, 0.5813], ["O", 0.351, 0.4244, 0.6103], ["Y", 0.2514, 0.734, 0.9249], ["O", 0.7375, 0.0091, 0.9546], ["O", 0.82, 0.9019, 0.6023], ["O", 0.6217, 0.5926, 0.8671], ["O", 0.296, 0.6503, 0.4895], ["O", 0.5378, 0.6898, 0.5491], ["Y", 0.0131, 0.0142, 0.8242], ["O", 0.886, 0.8745, 0.9917], ["O", 0.6551, 0.3987, 0.8057], ["O", 0.6902, 0.0052, 0.5392], ["Al", 0.641, 0.6175, 0.5137], ["O", 0.8768, 0.3613, 0.4587], ["O", 0.5969, 0.8541, 0.7167], ["O", 0.1223, 0.1204, 0.9902], ["O", 0.1073, 0.9195, 0.6393], ["O", 0.0535, 0.9174, 0.5514], ["Y", 0.414, 0.5168, 0.7412], ["O", 0.4543, 0.0882, 0.5355], ["Y", 0.2348, 0.3999, 0.9106], ["O", 0.3971, 0.3581, 0.7825], ["Y", 0.2249, 0.7806, 0.7894], ["Al", 0.5984, 0.1053, 0.5084], ["Al", 0.3706, 0.203, 0.6904], ["O", 0.3591, 0.9183, 0.6843], ["Al", 0.4617, 0.9439, 0.7285], ["O", 0.2662, 0.96, 0.9541], ["O", 0.5782, 0.0381, 0.4598], ["O", 0.8644, 0.0985, 0.8784], ["Al", 0.4522, 0.4647, 0.6497], ["Y", 0.7653, 0.9531, 0.7324], ["O", 0.1775, 0.7752, 0.7222], ["Y", 0.5707, 0.234, 0.7683], ["Y", 0.7213, 0.1989, 0.9272], ["O", 0.9327, 0.8444, 0.7075], ["O", 0.1612, 0.8243, 0.4821], ["O", 0.5498, 0.2373, 0.9586], ["Y", 0.9379, 0.7703, 0.63], ["O", 0.7322, 0.7309, 0.4884], ["O", 0.8748, 0.8791, 0.4549], ["O", 0.1708, 0.1304, 0.5652], ["Y", 0.6247, 0.6731, 0.6796], ["Al", 0.0772, 0.0202, 0.5947], ["O", 0.2932, 0.9244, 0.868], ["O", 0.0474, 0.2194, 0.8317], ["Y", 0.3837, 0.5384, 0.5401], ["Al", 0.0959, 0.2754, 0.7101], ["Y", 0.602, 0.7515, 0.8998], ["O", 0.5405, 0.896, 0.8564], ["O", 0.9725, 0.1695, 0.7166], ["Al", 0.9777, 0.2719, 0.6245], ["O", 0.853, 0.9107, 0.7984], ["Al", 0.8248, 0.2309, 0.7], ["Al", 0.3554, 0.4939, 0.8363], ["O", 0.1096, 0.3784, 0.7529], ["O", 0.3685, 0.1481, 0.6372], ["Y", 0.9333, 0.9187, 0.9183], ["O", 0.4027, 0.1294, 0.8243], ["O", 0.9837, 0.3826, 0.5829], ["O", 0.6836, 0.2456, 0.4915], ["O", 0.5378, 0.5438, 0.4784], ["Y", 0.5105, 0.8902, 0.5587], ["O", 0.9285, 0.2126, 0.9519], ["O", 0.4279, 0.3564, 0.6923], ["O", 0.3828, 0.8819, 0.4627], ["Y", 0.7796, 0.4674, 0.61], ["Al", 0.8858, 0.4549, 0.9066], ["Y", 0.0281, 0.4516, 0.8136], ["O", 0.3606, 0.3782, 0.9827], ["Al", 0.41, 0.9912, 0.6362], ["Y", 0.8567, 0.8756, 0.5351], ["O", 0.0657, 0.6532, 0.7928], ["Y", 0.0032, 0.655, 0.7227], ["O", 0.3987, 0.9007, 0.7789], ["O", 0.2218, 0.2147, 0.4828], ["Y", 0.35, 0.241, 0.5701], ["Y", 0.105, 0.6803, 0.5276], ["Y", 0.893, 0.7231, 0.8308], ["O", 0.4876, 0.3602, 0.5398], ["O", 0.3165, 0.192, 0.9028], ["Al", 0.7272, 0.4672, 0.7606], ["O", 0.2152, 0.404, 0.5456], ["O", 0.0881, 0.0679, 0.899], ["O", 0.4652, 0.384, 0.8672], ["O", 0.0885, 0.6297, 0.6568], ["O", 0.753, 0.3714, 0.8902], ["O", 0.059, 0.7677, 0.9542], ["Al", 0.9972, 0.2033, 0.8889], ["O", 0.1493, 0.984, 0.7783], ["Y", 0.2373, 0.2345, 0.7923]]}, "structure_after_r2scan": {"lattice_angstrom": [[10.88, 0.0, 0.0], [0.0, 10.88, 0.0], [0.0, 0.0, 31.215]], "sites_fractional": [["Si", 0.9784, 0.983, 0.4329], ["Si", 0.2748, 0.275, 0.4362], ["Si", 0.9777, 0.4755, 0.4359], ["Si", 0.2841, 0.7665, 0.4525], ["Si", 0.4808, 0.9749, 0.4299], ["Si", 0.7639, 0.2728, 0.44], ["Si", 0.4821, 0.4838, 0.4343], ["Si", 0.7733, 0.7691, 0.4361], ["Si", 0.1245, 0.3739, 0.3927], ["Si", 0.3701, 0.124, 0.3918], ["Si", 0.1337, 0.8704, 0.3952], ["Si", 0.3712, 0.6327, 0.3961], ["Si", 0.6257, 0.375, 0.3934], ["Si", 0.8638, 0.1251, 0.3944], ["Si", 0.6211, 0.8609, 0.3905], ["Si", 0.8761, 0.6237, 0.3934], ["Si", 0.9972, 0.2466, 0.3497], ["Si", 0.2444, 0.9986, 0.3484], ["Si", 0.0045, 0.7519, 0.3498], ["Si", 0.2496, 0.5046, 0.3501], ["Si", 0.5013, 0.2477, 0.3491], ["Si", 0.7445, 0.9977, 0.3491], ["Si", 0.4957, 0.7412, 0.3475], ["Si", 0.7493, 0.5007, 0.349], ["Si", 0.125, 0.125, 0.305], ["Si", 0.375, 0.375, 0.305], ["Si", 0.125, 0.625, 0.305], ["Si", 0.375, 0.875, 0.305], ["Si", 0.625, 0.125, 0.305], ["Si", 0.875, 0.375, 0.305], ["Si", 0.625, 0.625, 0.305], ["Si", 0.875, 0.875, 0.305], ["Si", 0.0, 0.0, 0.2614], ["Si", 0.25, 0.25, 0.2614], ["Si", 0.0, 0.5, 0.2614], ["Si", 0.25, 0.75, 0.2614], ["Si", 0.5, 0.0, 0.2614], ["Si", 0.75, 0.25, 0.2614], ["Si", 0.5, 0.5, 0.2614], ["Si", 0.75, 0.75, 0.2614], ["Si", 0.125, 0.375, 0.2178], ["Si", 0.375, 0.125, 0.2178], ["Si", 0.125, 0.875, 0.2178], ["Si", 0.375, 0.625, 0.2178], ["Si", 0.625, 0.375, 0.2178], ["Si", 0.875, 0.125, 0.2178], ["Si", 0.625, 0.875, 0.2178], ["Si", 0.875, 0.625, 0.2178], ["Si", 0.0, 0.25, 0.1743], ["Si", 0.25, 0.0, 0.1743], ["Si", 0.0, 0.75, 0.1743], ["Si", 0.25, 0.5, 0.1743], ["Si", 0.5, 0.25, 0.1743], ["Si", 0.75, 0.0, 0.1743], ["Si", 0.5, 0.75, 0.1743], ["Si", 0.75, 0.5, 0.1743], ["Si", 0.125, 0.125, 0.1307], ["Si", 0.375, 0.375, 0.1307], ["Si", 0.125, 0.625, 0.1307], ["Si", 0.375, 0.875, 0.1307], ["Si", 0.625, 0.125, 0.1307], ["Si", 0.875, 0.375, 0.1307], ["Si", 0.625, 0.625, 0.1307], ["Si", 0.875, 0.875, 0.1307], ["Si", 0.0009, 0.9997, 0.0892], ["Si", 0.2486, 0.2501, 0.0851], ["Si", 0.001, 0.4975, 0.0859], ["Si", 0.2558, 0.7466, 0.0878], ["Si", 0.4986, 0.0024, 0.0846], ["Si", 0.7454, 0.2548, 0.0852], ["Si", 0.5073, 0.4952, 0.0871], ["Si", 0.7496, 0.7515, 0.0872], ["Si", 0.1164, 0.3685, 0.0394], ["Si", 0.3799, 0.1334, 0.0388], ["Si", 0.1352, 0.8794, 0.0476], ["Si", 0.3819, 0.6189, 0.0451], ["Si", 0.63, 0.3846, 0.0364], ["Si", 0.8701, 0.12, 0.0464], ["Si", 0.6188, 0.8684, 0.0415], ["Si", 0.8822, 0.6321, 0.0442], ["Si", 0.005, 0.2119, 0.9979], ["Si", 0.2309, 0.0195, 0.0013], ["Si", 0.9989, 0.7759, 0.0041], ["Si", 0.2659, 0.4856, 0.0033], ["Si", 0.4776, 0.2835, 0.9926], ["Si", 0.7701, 0.9734, 0.0032], ["Si", 0.518, 0.719, 0.9977], ["Si", 0.7503, 0.5382, 0.9959], ["O", 0.9381, 0.5519, 0.8636], ["O", 0.6117, 0.504, 0.6321], ["O", 0.6765, 0.0428, 0.7816], ["O", 0.6405, 0.6378, 0.9784], ["Y", 0.1255, 0.9701, 0.7104], ["Al", 0.2588, 0.0489, 0.9056], ["Al", 0.6446, 0.4448, 0.8577], ["Y", 0.0736, 0.3377, 0.5181], ["O", 0.3763, 0.6049, 0.7955], ["O", 0.7316, 0.4884, 0.5377], ["O", 0.8248, 0.6342, 0.6501], ["Y", 0.2824, 0.7588, 0.6484], ["Y", 0.1989, 0.0141, 0.5054], ["O", 0.3796, 0.8868, 0.601], ["O", 0.2511, 0.1723, 0.7171], ["O", 0.0389, 0.5152, 0.4815], ["Y", 0.7649, 0.0787, 0.6118], ["Al", 0.4316, 0.9679, 0.8336], ["O", 0.7188, 0.2645, 0.5792], ["O", 0.8393, 0.5043, 0.9562], ["O", 0.0549, 0.8421, 0.8691], ["O", 0.8642, 0.3157, 0.6551], ["O", 0.6456, 0.5465, 0.7298], ["O", 0.3121, 0.593, 0.8841], ["O", 0.7572, 0.299, 0.7382], ["Y", 0.7274, 0.9964, 0.8447], ["O", 0.2139, 0.5552, 0.9607], ["O", 0.623, 0.1691, 0.8687], ["O", 0.039, 0.3659, 0.902], ["O", 0.4507, 0.7562, 0.9526], ["Al", 0.4706, 0.2234, 0.8769], ["O", 0.3781, 0.3799, 0.4495], ["O", 0.9829, 0.1242, 0.6104], ["O", 0.4254, 0.6058, 0.6751], ["O", 0.7788, 0.083, 0.6839], ["O", 0.963, 0.7022, 0.5597], ["O", 0.4971, 0.1083, 0.7264], ["O", 0.0141, 0.0422, 0.4795], ["O", 0.8976, 0.5236, 0.7632], ["Y", 0.1721, 0.4841, 0.6126], ["O", 0.8011, 0.8301, 0.8864], ["O", 0.123, 0.3245, 0.657], ["Al", 0.6583, 0.3438, 0.5354], ["O", 0.5999, 0.9603, 0.6217], ["O", 0.2417, 0.4047, 0.8383], ["O", 0.2578, 0.6536, 0.5846], ["O", 0.3643, 0.4192, 0.6071], ["Y", 0.2511, 0.7423, 0.9251], ["O", 0.74, 0.0158, 0.9545], ["O", 0.8517, 0.905, 0.598], ["O", 0.6299, 0.6, 0.8668], ["O", 0.3179, 0.6562, 0.4883], ["O", 0.5569, 0.6847, 0.548], ["Y", 0.0437, 0.0126, 0.8272], ["O", 0.8866, 0.8767, 0.9916], ["O", 0.6704, 0.4085, 0.8041], ["O", 0.7175, 0.9965, 0.5351], ["Al", 0.6566, 0.6116, 0.5118], ["O", 0.8817, 0.3635, 0.4539], ["O", 0.6228, 0.8452, 0.7182], ["O", 0.1184, 0.1147, 0.9888], ["O", 0.1347, 0.9231, 0.6406], ["O", 0.0814, 0.9302, 0.5535], ["Y", 0.4506, 0.5035, 0.7412], ["O", 0.4863, 0.0828, 0.5381], ["Y", 0.2407, 0.4038, 0.9101], ["O", 0.4223, 0.3358, 0.7751], ["Y", 0.254, 0.7762, 0.7874], ["Al", 0.623, 0.0983, 0.5073], ["Al", 0.4005, 0.1989, 0.6935], ["O", 0.3942, 0.9115, 0.6873], ["Al", 0.4931, 0.9421, 0.7323], ["O", 0.2701, 0.9612, 0.9544], ["O", 0.5822, 0.0442, 0.4581], ["O", 0.8775, 0.1022, 0.8792], ["Al", 0.4644, 0.4632, 0.6474], ["Y", 0.7892, 0.9436, 0.7339], ["O", 0.2005, 0.774, 0.7217], ["Y", 0.5925, 0.2208, 0.7787], ["Y", 0.7314, 0.2043, 0.9262], ["O", 0.9534, 0.8373, 0.707], ["O", 0.1659, 0.8184, 0.483], ["O", 0.5392, 0.2437, 0.9473], ["Y", 0.961, 0.7688, 0.6268], ["O", 0.7422, 0.7245, 0.4852], ["O", 0.877, 0.8752, 0.4493], ["O", 0.2053, 0.1342, 0.5669], ["Y", 0.643, 0.6702, 0.6762], ["Al", 0.1079, 0.0278, 0.5969], ["O", 0.3046, 0.934, 0.8682], ["O", 0.0626, 0.2204, 0.8318], ["Y", 0.4022, 0.5397, 0.5405], ["Al", 0.1225, 0.2716, 0.71], ["Y", 0.6171, 0.754, 0.9029], ["O", 0.5562, 0.9013, 0.8612], ["O", 0.9981, 0.1667, 0.7157], ["Al", 0.9965, 0.2749, 0.6261], ["O", 0.883, 0.9114, 0.8012], ["Al", 0.8461, 0.2201, 0.7007], ["Al", 0.371, 0.5077, 0.8401], ["O", 0.1389, 0.3724, 0.7531], ["O", 0.4096, 0.1394, 0.6404], ["Y", 0.9471, 0.9285, 0.9218], ["O", 0.4223, 0.1331, 0.8282], ["O", 0.9986, 0.3836, 0.5839], ["O", 0.6993, 0.2425, 0.4891], ["O", 0.5508, 0.5367, 0.4771], ["Y", 0.5415, 0.8846, 0.56], ["O", 0.9325, 0.219, 0.952], ["O", 0.4437, 0.355, 0.6887], ["O", 0.3803, 0.8931, 0.4603], ["Y", 0.7916, 0.461, 0.6086], ["Al", 0.897, 0.4579, 0.906], ["Y", 0.0464, 0.4505, 0.8108], ["O", 0.3614, 0.3807, 0.9795], ["Al", 0.449, 0.9819, 0.64], ["Y", 0.8943, 0.8817, 0.5307], ["O", 0.0855, 0.6574, 0.7938], ["Y", 0.0275, 0.6542, 0.7227], ["O", 0.4231, 0.9006, 0.782], ["O", 0.2148, 0.2206, 0.4807], ["Y", 0.3873, 0.2245, 0.5752], ["Y", 0.1331, 0.6605, 0.5263], ["Y", 0.9241, 0.7303, 0.8359], ["O", 0.4996, 0.356, 0.5381], ["O", 0.3248, 0.1992, 0.9033], ["Al", 0.7536, 0.4532, 0.7577], ["O", 0.2081, 0.4527, 0.5407], ["O", 0.1007, 0.0749, 0.8998], ["O", 0.4814, 0.3906, 0.8655], ["O", 0.1066, 0.6315, 0.6567], ["O", 0.7645, 0.3763, 0.8891], ["O", 0.0606, 0.7687, 0.9563], ["Al", 0.0083, 0.2072, 0.8883], ["O", 0.1699, 0.9752, 0.7791], ["Y", 0.2619, 0.2361, 0.7928]]}, "definitions": "The barrier for holes is the channel's valence edge less the insulator's, and that for electrons is the insulator's conduction edge less the channel's. By our own rule, the glass's valence edge passes over one filled level for every 20 anions, which in oxides usually puts it 0.2 to 0.7 eV under the highest, and with nitrogen can put it further. Its conduction edge passes over up to as many empty levels that are spread over fewer than ten atoms.", "run_times": ["r²SCAN and HSE06 on the channel's crystal in our DFT code (8 atoms): 26 s on 16 vCPUs (Intel Xeon).", "melt, quench and vibrations of the glass with PET-MAD, 6 runs (105 atoms): 1,989 to 2,184 s each on 4 vCPUs (AMD EPYC).", "r²SCAN relaxation of the glass in our DFT code, 6 runs (105 atoms): 94 to 702 s each on 16 vCPUs (AMD EPYC, Intel Xeon).", "levels of the glass in our DFT code, once with HSE06 and twice with dielectric-dependent PBE0, 6 runs (105 atoms): 182 to 399 s each on 16 vCPUs (AMD EPYC, Intel Xeon).", "melt and quench of the insulator on the channel with PET-MAD, 10 runs (224 atoms): 549 to 5,176 s each on 16 vCPUs (AMD EPYC, Intel Xeon).", "r²SCAN relaxation of the stack in our DFT code, 10 runs (224 atoms): 84 to 418 s each on 16 vCPUs (AMD EPYC, Intel Xeon)."]}